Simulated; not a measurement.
{"formula": "Ba2LaCu3O7", "space_group": "Pmmm", "property": "phonon-limited electrical resistivity", "method": {"name": "An attempt at harmonic phonons and their coupling to each spin's electrons by linear response in PBEsol, without spin–orbit coupling", "program": "dft", "known_error": "It leaves out magnons and disorder of the spins, and in our tests it gave 0.24 to 0.79 times the measured resistivities of seven magnets that are ordered at 300 K, and Fe's current a polarisation of 21%, against 77% measured in a film (arXiv:2412.20531)."}, "notes": ["It's in PBEsol since we don't run r²SCAN's linear response on magnets.", "The remaining notes are on the crystal's structure and ground state.", "Without a U, r²SCAN can turn an insulating oxide or halide with moments into a metal.", "r²SCAN can give a metal moments that are too large, or that the real one lacks, and can choose the wrong order."], "caution": "The crystal's structure or ground state is in some doubt; see the notes after the results.", "structure": {"cell": {"a": 3.888, "b": 3.912, "c": 11.781}, "sites": [["Ba", "2q", 0, 0, 0.3214], ["La", "1a", 0, 0, 0], ["Cu", "1h", 0.5, 0.5, 0.5], ["Cu", "2t", 0.5, 0.5, 0.1566], ["O", "1d", 0.5, 0, 0.5], ["O", "2r", 0, 0.5, 0.1347], ["O", "2s", 0.5, 0, 0.1337], ["O", "2t", 0.5, 0.5, 0.3436]], "relaxed_in": "r²SCAN", "starting_structure": "a calculated one from the Materials Project"}, "values": {"resistivity_300K_microohm_cm": null}, "ground_state": {"method": "r²SCAN", "program": "dft", "energy_above_hull_meV_per_atom": 5, "magnetic_order": "antiferromagnetic"}, "notes_on_the_results": {"notes": ["No value is given. PBEsol loses its moments, so the response would be of another state than the ground state's. Either state may be the real one.", "The remaining notes are on the crystal's structure and ground state.", "Learned potentials relaxed some other structures of this formula and put them higher, and DFT didn't calculate them, so one may still be lower."]}, "run_times": {"this_property": ["PBEsol single point (26 atoms, 25 k-points, spin-polarised): 26 s on 4 vCPUs (Intel Xeon).", "PBEsol single point, 2 runs (26 atoms, 243 k-points): 33 s and 49 s (spin-polarised) on 16 vCPUs (Intel Xeon).", "PBEsol relaxation (26 atoms, 100 k-points, 6 steps): 21 s on 16 vCPUs (Intel Xeon).", "Together these used 29 vCPU-minutes."]}}